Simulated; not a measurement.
{"formula": "C16H14AuI3N2S4", "space_group": "P2_1/m", "property": "Mössbauer parameters", "of": {"nucleus": "197Au"}, "method": {"name": "r²SCAN+rVV10", "program": "dft", "known_error": "Those of linear gold(I) were 11 to 38% too small, and those of square-planar gold(III) up to 1.9 mm/s off, most of all where the measured one is near zero."}, "notes": ["Spin–orbit coupling is left out, which can move the gradients at and beside Au and I. In our tests it moved some heavy elements' by next to nothing, and Bi's in Bi₂Se₃ by over half.", "The remaining notes are on the crystal's structure and ground state.", "With spin–orbit coupling a gap in r²SCAN+rVV10 is usually too narrow, so it needn't be nearer the real one than the gap without."], "caution": "The crystal's structure or ground state is in some doubt; see the notes after the results.", "structure": {"cell": {"a": 7.079, "b": 18.299, "c": 8.866, "beta": 106.84}, "sites": [["N", "4f", 0.1354, 0.0272, 0.3607], ["H", "4f", 0.0682, 0.5838, 0.3258], ["H", "4f", 0.0956, 0.537, 0.1583], ["H", "4f", 0.1196, 0.0231, 0.7807], ["H", "4f", 0.2675, 0.5989, 0.5449], ["H", "4f", 0.3806, 0.5275, 0.0668], ["H", "4f", 0.4922, 0.5919, 0.8128], ["H", "4f", 0.4793, 0.6426, 0.2166], ["Au", "2e", 0.9693, 0.25, 0.1417], ["C", "4f", 0.0389, 0.533, 0.2599], ["C", "4f", 0.11, 0.0972, 0.3116], ["C", "4f", 0.2637, 0.0187, 0.5122], ["C", "4f", 0.32, 0.546, 0.5951], ["C", "4f", 0.3367, 0.086, 0.5805], ["C", "4f", 0.4485, 0.5417, 0.7466], ["C", "4f", 0.4658, 0.0903, 0.7317], ["C", "4f", 0.4798, 0.5255, 0.1857], ["S", "4f", 0.0349, 0.6236, 0.8675], ["S", "4f", 0.2423, 0.1571, 0.4514], ["I", "2e", 0.1158, 0.25, 0.7997], ["I", "2e", 0.4782, 0.25, 0.0606], ["I", "2e", 0.7458, 0.25, 0.5348]], "relaxed_in": "r²SCAN+rVV10", "starting_structure": "a measured one from the Crystallography Open Database"}, "values": {"sites": {"Au": {"isomer_shift_mm_per_s": null, "quadrupole_splitting_mm_per_s": -5.33, "Vzz_1e21_V_per_m2": -48.5, "asymmetry": 0.46, "Vzz_axis": "along b (towards a neighbouring S)"}}}, "ground_state": {"method": "r²SCAN+rVV10", "program": "dft", "energy_above_hull_meV_per_atom": 180, "magnetic_order": "none"}, "notes_on_the_results": {"notes": ["The parameters are for atoms at rest. Velocities are for the γ ray of 77.3 keV. The splitting has the sign of eQVzz, for the ground level's tabulated quadrupole moment Q of +547 mb (Stone, IAEA, INDC(NDS)-0833, 2021).", "At Au the isomer shift comes out as +2.01 mm/s.", "By Löwdin's projections in the DFT code, Au's d orbitals hold 9.68 electrons, and dxy + dx²−y² − (dxz + dyz)/2 − dz² is +0.24, with z along the axis of Vzz. These counts move charge from anions to cations, so they compare only between sites with like neighbours, and to about 0.03 electron. A positive imbalance makes Vzz more positive, but uneven p orbitals, which aren't counted, often outweigh it.", "The isomer shift is against a source in Pt, from the density at the nucleus by a straight line that is fitted to the measured shifts of 12 sites. It misses those by nearly a fifth of their range, so the shift isn't given as a value.", "The remaining notes are on the crystal's structure and ground state.", "The ground state's band edges weren't searched for again with spin–orbit coupling, so its gap with that may be too wide.", "In our tests on crystals of molecules, so narrow a gap in r²SCAN+rVV10 was typically 25 to 40% narrower than HSE06's."]}, "run_times": {"this_property": ["r²SCAN+rVV10 single point with electric field gradients (80 atoms, 48 k-points): 91 s on 4 vCPUs (Intel Xeon).", "r²SCAN+rVV10 single point (80 atoms, 48 k-points): 89 s on 16 vCPUs (Intel Xeon).", "Together these used 30 vCPU-minutes."]}}